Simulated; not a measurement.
{"formula": "Bi2AuSe2", "space_group": "P2_1/m", "property": "relaxed structure and formation energy", "method": {"name": "r²SCAN+rVV10", "program": "dft"}, "notes": ["A learned potential took the relaxation's first steps, and DFT finished it. No distortion of lower symmetry was looked for, except any that an order of spins or orbitals brings, so the crystal may be unstable against one.", "The hull is built from a list of measured and predicted phases of these elements, in the same method. Most of those were relaxed by a learned potential and then loosely by DFT, which in a few left the potential's cell as it was.", "In our tests the cohesive energies of 22 transition metals missed by 0.4 eV per atom on average, and a compound carries its elements' errors in proportion.", "Without spin–orbit coupling, which lowers free atoms of Tl, Pb, Bi and Po, the cohesive energy is too high.", "The states at the Fermi level are averaged over about 0.1 eV.", "A label such as Bi1 counts that element's sites, in the structure's order.", "The formation energy is relative to rhombohedral Bi, fcc Au and trigonal Se.", "Our list of phases has no other structure of this formula, so none was compared."], "caution": "Some of these results are doubtful; see the notes after them.", "values": {"formation_energy_eV_per_atom": -0.185, "energy_above_hull_meV_per_atom": 108, "cohesive_energy_eV_per_atom": 3.05, "band_gap_eV": 0.0, "states_at_fermi_level_per_eV_per_atom": 0.19, "unenhanced_sommerfeld_coefficient_mJ_per_K2_per_mol_of_atoms": 0.46, "density_g_per_cm3": 9.21, "volume_Å3_per_atom": 27.86, "magnetic_order": "none", "formation_energy_with_spin_orbit_eV_per_atom": -0.113, "band_gap_with_spin_orbit_eV": 0.0, "states_at_fermi_level_with_spin_orbit_per_eV_per_atom": 0.24, "dimensions_of_bonding": 3, "is_polar": false, "nearest_neighbours_Å": {"Bi–Au": 2.78, "Bi–Se": 2.83}, "neighbours": {"Bi1": "4 Au (2 at 2.78, 1 at 3.18 and 1 at 3.43 Å) and 2 Se at 2.83 and 3.51 Å [2 more Se at 3.81 Å]", "Bi2": "6 Se (3 at 2.88, 1 at 2.93 and 2 at 3.01 Å) [BiSe₆ octahedron, angles 85 to 92°]", "Au": "3 Bi (2 at 2.78 and 1 at 3.18 Å), 2 Au at 2.79 Å and 1 Se at 2.88 Å", "Se1": "4 Bi (1 at 2.83, 2 at 2.88 and 1 at 3.51 Å) and 1 Au at 2.88 Å", "Se2": "4 Bi (1 at 2.88, 1 at 2.93 and 2 at 3.01 Å)"}, "lowest_mixture_of_other_formulas": [{"formula": "Bi2Se3", "space_group": "R-3m", "share_of_atoms": 0.667, "formation_energy_eV_per_atom": -0.439, "structure_is_from": "the Materials Project"}, {"formula": "AuBi", "space_group": "P6_3/mmc", "share_of_atoms": 0.267, "formation_energy_eV_per_atom": -0.004, "structure_is_from": "Alexandria"}, {"formula": "Au", "share_of_atoms": 0.067}], "energy_above_that_mixture_meV_per_atom": 108}, "structure": {"cell": {"a": 5.807, "b": 4.084, "c": 11.943, "beta": 100.43}, "sites": [["Bi", "2e", 0.1872, 0.25, 0.1303], ["Bi", "2e", 0.2875, 0.25, 0.5901], ["Au", "2e", 0.6622, 0.25, 0.9966], ["Se", "2e", 0.6627, 0.25, 0.2376], ["Se", "2e", 0.7865, 0.25, 0.5983]], "relaxed_in": "r²SCAN+rVV10", "before_relaxation": {"source": "a calculated one from the Alexandria database", "space_group": "P2_1/m", "cell": {"a": 5.863, "b": 4.183, "c": 13.354, "beta": 100.77}, "sites": [["Bi", "2e", 0.1168, 0.25, 0.2053], ["Bi", "2e", 0.2866, 0.25, 0.594], ["Au", "2e", 0.9614, 0.25, 0.934], ["Se", "2e", 0.6506, 0.25, 0.2489], ["Se", "2e", 0.7804, 0.25, 0.574]]}}, "notes_on_the_results": {"notes": ["The values with spin–orbit coupling rest on a further run, with no atom moved. All the others leave it out. In our tests on four compounds of Pb, formation energies lay 0.12 eV per atom below measured enthalpies on average without the coupling, and 0.03 below with it. The coupling's change in the states at the Fermi level is only rough, above all near a band's edge, since its tetrahedra aren't corrected for the bands' curvature.", "The crystal's relaxation moved far from the starting structure.", "Through its 2 Se, Bi1 shares corners with 6 Bi (Bi–Se–Bi 106 to 132°). Through its 6 Se, Bi2 shares edges with 6 Bi, and corners with 6 Bi (Bi–Se–Bi 106 to 176°). That count leaves out Au.", "No lower state came from starting with parallel spins.", "Its electrons could fill whole bands, but these overlap the next by at least 1.79 eV."], "on_the_method": {"known_error": "On compounds with a large volume per atom in our tests, it missed measured formation enthalpies by 0.06 eV per atom and volumes by 1.7% on average. Its competing phases and elements may have used any of our builds. Put on one zero, their energies agreed within 0.13 meV per atom in nine of ten, but about one magnetic run in fifty ended in another state."}}, "run_times": {"relaxation_and_ground_state": ["The learned potential PET-MAD, first guess at the structure, which DFT may not use (10 atoms): 26 s on 4 vCPUs (AMD EPYC).", "r²SCAN+rVV10 single point, 2 runs (10 atoms): 16 s (120 k-points, light settings) and 20 s (36 k-points, spin-polarised) on 4 vCPUs (AMD EPYC).", "r²SCAN+rVV10 single point, 3 runs (10 atoms): from 10 s (120 k-points, spin-polarised, light settings) to 15 s (324 k-points) on 16 vCPUs (AMD EPYC), summing to 37 s.", "r²SCAN+rVV10 relaxation, 2 runs (10 atoms): 15 s (144 k-points, 5 steps) and 46 s (120 k-points, 21 steps) on 16 vCPUs (AMD EPYC).", "r²SCAN+rVV10 single point with band energies (10 atoms, 180 k-points, bands at 255 k-points): 19 s on 16 vCPUs (AMD EPYC).", "r²SCAN+rVV10 single point with density of states (10 atoms, 72 k-points, 576-point k-mesh for the density of states): 16 s on 16 vCPUs (AMD EPYC).", "r²SCAN+rVV10+SOC single point with density of states (10 atoms, 72 k-points, 576-point k-mesh for the density of states): 45 s on 16 vCPUs (AMD EPYC).", "Together these used 52 vCPU-minutes."]}}